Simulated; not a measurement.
{"material": "amorphous SiO₂/largely crystalline HfO₂ with an oxide layer of 50% Ho and 50% Lu", "family": "dipole layers between amorphous silica and largely crystalline hafnia", "design": {"dopant": "Lu", "codopant": "Ho", "share": 50}, "added_cations_1e14_per_cm2": {"Ho": 3.63, "Lu": 3.63}, "method": "Learned potentials made this structure. NEP89 quenched the two films, and PET-MAD relaxed them, and then, with every mass set to 25 u, melted the middle of the stack at 5000 K, held it at 3200 K for 4.5 ps, cooled it to 1400 K in 9 ps and then to 100 K, and relaxed it. r²SCAN in our DFT code at 500 eV (PAW, Γ point, dipole correction) then relaxed it for up to 12 steps, towards 0.12 eV/Å. Atoms tagged 0 stayed where the potentials put them, and those tagged 2 moved as one body. The undoped stacks' and crystalline oxides' values were calculated beforehand in our DFT code, with the same PAW files. A threshold shift is the vacuum step of a blank, which is the same stack with a layer of HfO₂, less this stack's. The learned potential is poor for open 4f shells, so it melted Y in place of Ho, and only the DFT relaxation tells the two apart. There Ho is trivalent, with its 4f electrons held in the core, so their levels are left out of the gap.", "check_against_measurements": "This method missed its check: for six elements, differences between mean shifts were 0.32 V off, where 0.25 was allowed and predicting no change gives 0.44. That supports a large change's direction, and not its size. The other quantities are unchecked. No measured shift was compared for Ho. No measured shift was compared for Lu.", "limits": "There is no silicon channel, gate metal or fixed charge, and the layer was put at the interface by hand. The potentials have no explicit long-range electrostatics. PET-MAD's energies favour large dipoles more than r²SCAN's do, so it probably exaggerates differences between layers. The slab's free faces can set its gap. The melt's height is fixed by an assumed volume for each oxide, which the added thickness mostly repeats.", "note": "This is one small glass. Its step scatters from glass to glass by 0.6 to 1.2 V, depending on the layer, so only the mean of many is a prediction. A state's shares are as our DFT code divides it among the atoms, and another division would give other shares.", "caution": "Some of these results are doubtful; see the notes after them.", "zero_of_the_shifts": "The blank only adds HfO₂ to HfO₂, which should shift nothing, yet its vacuum step lies 0.26 ± 0.05 V from that of the stack with no layer, for an unknown cause. So the zero of these shifts is unsure by about that much, and those from the blank were mostly more negative than the measured ones. This layer's mean shift is negative from the blank and positive from the stack with no layer, so the calculation doesn't show which way it moves a threshold.", "threshold_shift_of_all_cells_V": {"mean": -0.219, "standard_error": 0.072, "cells": 128, "mean_from_the_stack_with_no_layer": 0.046}, "r2SCAN": {"vacuum_step_hafnia_less_silica_eV": 1.14, "slab_gap_eV": 4.188, "highest_filled_state_shares": {"Si": 0.0, "O": 0.94, "Hf": 0.05, "Lu": 0.01, "Ho": 0.0}, "lowest_empty_state_shares": {"Si": 0.2, "O": 0.68, "Hf": 0.02, "Lu": 0.03, "Ho": 0.06}, "threshold_shift_V": -1.537, "largest_force_left_eV_per_angstrom": 0.101, "dopants": {"Ho": {"effective_coordination_number": 5.52, "oxygen_bond_angstrom": 2.258, "share_of_its_oxygens_on_Si": 0.43, "share_of_its_oxygens_on_Hf": 0.62}, "Lu": {"effective_coordination_number": 5.55, "oxygen_bond_angstrom": 2.216, "share_of_its_oxygens_on_Si": 0.32, "share_of_its_oxygens_on_Hf": 0.73}}, "Si_O_Si_bridges": 41, "oxygens_on_one_Si": 14, "O_O_bonds": 0}, "structure_from_the_learned_potentials": {"cell_angstrom": [10.5, 10.5, 30.0], "elements": "Si O O Si Si Si Si O O Si Si O Si O O O O O O Si O O Si O O O O Si O Si O Si O O O O O O Si O O O Si O Si O Si Si O Si O Si Si O O Si O O O O O O O Si O Si O O O O O O O O O O Hf O O O O O O Hf Hf O Hf Hf Hf Hf O Hf O O Hf Hf Hf O O O O O O Hf Hf O O O O O O O Hf O O Hf O O O O O Hf O Hf O O O O O O O Hf O Hf O Hf Hf O O O Hf O Hf Hf Lu O Ho O O O O Lu Ho O O Lu O Ho O O Lu O Ho O", "tags": "11100111110010101000110110011010100010101011100001110010100110110111010111121121121111111211121121112122112111212211122121112212122112112111221111111111111111111111", "positions_angstrom": [[0.052, 1.183, 12.858], [3.38, 4.856, 10.542], [0.56, 7.706, 14.825], [3.596, 3.694, 6.605], [5.059, 10.08, 8.424], [9.352, 3.983, 13.166], [3.791, 4.615, 12.097], [8.052, 8.946, 11.115], [0.639, 0.158, 13.922], [1.062, 6.586, 15.928], [6.963, 6.134, 8.192], [6.933, 4.547, 8.482], [9.523, 9.679, 11.068], [4.485, 0.013, 5.214], [8.6, 6.394, 11.242], [4.47, 0.942, 7.728], [1.08, 1.502, 11.619], [0.477, 1.61, 7.871], [4.698, 9.013, 7.277], [1.615, 8.083, 7.063], [3.336, 5.677, 13.214], [10.32, 5.957, 9.35], [4.222, 6.594, 6.557], [10.304, 4.787, 12.077], [8.921, 3.957, 10.073], [10.227, 4.294, 7.214], [6.672, 10.283, 8.591], [4.262, 9.745, 11.572], [5.367, 4.38, 12.26], [5.058, 1.201, 6.211], [9.071, 4.586, 14.62], [3.952, 9.093, 5.813], [9.892, 10.383, 9.669], [4.401, 7.62, 5.277], [2.312, 8.982, 5.854], [0.42, 6.954, 6.991], [1.818, 7.004, 19.016], [8.428, 6.353, 7.489], [3.021, 3.734, 9.417], [5.656, 6.439, 7.3], [10.126, 2.592, 13.453], [4.059, 3.789, 8.152], [2.621, 1.9, 11.547], [3.202, 2.266, 10.108], [7.574, 3.396, 9.398], [4.502, 2.638, 5.76], [7.608, 0.792, 7.692], [0.862, 3.185, 7.689], [8.03, 2.126, 8.563], [7.395, 7.42, 10.983], [9.208, 0.476, 12.147], [9.61, 5.299, 10.66], [9.959, 5.845, 7.73], [2.048, 3.235, 6.588], [8.188, 7.307, 15.565], [10.395, 0.1, 8.125], [6.852, 7.123, 9.476], [1.39, 3.783, 9.115], [3.802, 5.15, 5.956], [4.492, 9.799, 9.956], [3.318, 8.542, 12.136], [8.996, 0.065, 7.263], [3.852, 1.676, 17.035], [6.457, 3.198, 12.091], [0.916, 9.347, 7.864], [8.209, 3.792, 15.775], [6.513, 2.879, 10.503], [5.502, 9.676, 12.611], [6.688, 1.162, 6.376], [0.194, 8.831, 11.719], [2.917, 7.122, 7.472], [6.276, 7.177, 12.08], [0.744, 9.003, 19.865], [1.074, 1.808, 17.828], [2.822, 10.075, 18.005], [6.86, 0.277, 24.786], [4.886, 3.52, 16.9], [6.815, 4.631, 15.899], [8.789, 6.054, 23.146], [9.694, 2.786, 19.771], [1.754, 3.483, 20.036], [10.054, 4.013, 22.404], [4.525, 3.482, 14.997], [7.296, 0.813, 16.652], [10.338, 0.242, 18.73], [4.372, 7.87, 18.518], [10.212, 7.405, 19.08], [6.006, 6.317, 19.868], [0.352, 2.412, 21.426], [5.387, 5.854, 23.655], [9.321, 7.578, 20.994], [5.699, 2.329, 21.823], [10.257, 5.519, 19.799], [3.7, 9.445, 23.614], [7.105, 10.186, 19.951], [10.449, 5.906, 21.852], [7.726, 7.632, 22.44], [4.254, 2.665, 20.48], [3.626, 0.01, 20.599], [6.283, 10.104, 18.034], [6.772, 4.855, 24.629], [4.058, 5.466, 19.984], [0.492, 7.554, 22.91], [5.62, 9.896, 23.595], [2.877, 8.777, 19.653], [6.698, 8.348, 20.71], [7.533, 2.72, 22.696], [6.324, 6.148, 21.889], [9.156, 8.913, 18.103], [3.538, 7.852, 21.254], [2.111, 2.517, 22.53], [2.886, 4.219, 17.331], [2.864, 0.588, 22.358], [6.185, 7.924, 23.766], [6.924, 4.544, 19.857], [7.842, 3.049, 19.022], [6.789, 1.736, 20.104], [6.505, 0.309, 21.978], [4.745, 4.14, 22.632], [3.155, 9.939, 15.102], [3.633, 6.585, 24.158], [3.146, 4.239, 21.36], [3.476, 0.635, 12.097], [6.739, 6.541, 16.6], [8.668, 9.311, 23.057], [10.012, 0.845, 22.501], [7.332, 6.873, 18.434], [9.024, 2.441, 24.735], [0.0, 6.917, 17.118], [1.96, 5.68, 22.123], [4.58, 1.331, 23.182], [1.977, 0.684, 16.288], [7.923, 2.269, 15.289], [8.302, 0.969, 23.616], [0.411, 10.056, 16.78], [10.292, 9.377, 21.831], [8.426, 4.096, 23.831], [1.163, 0.867, 20.34], [9.028, 10.283, 20.336], [5.221, 5.429, 17.665], [2.583, 7.712, 22.913], [1.578, 9.644, 22.662], [3.34, 6.092, 18.088], [9.507, 8.644, 16.121], [4.597, 9.393, 16.807], [8.928, 3.857, 17.256], [7.275, 0.144, 13.498], [0.862, 5.022, 15.669], [5.825, 0.246, 15.296], [2.172, 2.097, 14.883], [6.045, 1.879, 12.904], [2.499, 4.126, 14.813], [4.824, 7.491, 13.515], [6.464, 2.495, 17.543], [2.632, 6.836, 16.25], [2.942, 1.608, 19.161], [2.996, 3.186, 12.533], [0.496, 3.955, 18.24], [8.381, 10.098, 15.324], [7.9, 3.723, 12.527], [1.505, 8.874, 13.326], [5.365, 7.687, 15.635], [4.265, 1.364, 14.297], [8.643, 1.106, 18.089]]}, "structure_after_r2SCAN": {"cell_angstrom": [10.5, 10.5, 30.0], "elements": "Si O O Si Si Si Si O O Si Si O Si O O O O O O Si O O Si O O O O Si O Si O Si O O O O O O Si O O O Si O Si O Si Si O Si O Si Si O O Si O O O O O O O Si O Si O O O O O O O O O O Hf O O O O O O Hf Hf O Hf Hf Hf Hf O Hf O O Hf Hf Hf O O O O O O Hf Hf O O O O O O O Hf O O Hf O O O O O Hf O Hf O O O O O O O Hf O Hf O Hf Hf O O O Hf O Hf Hf Lu O Ho O O O O Lu Ho O O Lu O Ho O O Lu O Ho O", "tags": "11100111110010101000110110011010100010101011100001110010100110110111010111121121121111111211121121112122112111212211122121112212122112112111221111111111111111111111", "positions_angstrom": [[0.117, 1.164, 12.883], [3.42, 4.841, 10.514], [0.573, 7.566, 14.655], [3.596, 3.694, 6.605], [5.059, 10.08, 8.424], [9.414, 3.946, 13.094], [3.86, 4.591, 12.061], [8.138, 8.923, 11.13], [0.673, 0.14, 13.973], [1.036, 6.442, 15.77], [6.963, 6.134, 8.192], [6.933, 4.547, 8.482], [9.6, 9.683, 11.082], [4.485, 0.013, 5.214], [8.667, 6.38, 11.225], [4.47, 0.942, 7.728], [1.142, 1.456, 11.636], [0.477, 1.61, 7.871], [4.698, 9.013, 7.277], [1.615, 8.083, 7.063], [3.4, 5.664, 13.16], [10.365, 5.969, 9.328], [4.222, 6.594, 6.557], [10.372, 4.742, 12.004], [8.952, 3.972, 10.0], [10.227, 4.294, 7.214], [6.672, 10.283, 8.591], [4.294, 9.71, 11.536], [5.44, 4.375, 12.218], [5.058, 1.201, 6.211], [9.084, 4.596, 14.508], [3.952, 9.093, 5.813], [9.906, 10.39, 9.664], [4.401, 7.62, 5.277], [2.312, 8.982, 5.854], [0.42, 6.954, 6.991], [1.856, 6.921, 18.797], [8.428, 6.353, 7.489], [3.023, 3.716, 9.416], [5.656, 6.439, 7.3], [10.207, 2.588, 13.442], [4.059, 3.789, 8.152], [2.676, 1.867, 11.532], [3.193, 2.23, 10.064], [7.584, 3.4, 9.389], [4.502, 2.638, 5.76], [7.608, 0.792, 7.692], [0.862, 3.185, 7.689], [8.03, 2.126, 8.563], [7.461, 7.407, 10.982], [9.279, 0.468, 12.152], [9.658, 5.284, 10.626], [9.959, 5.845, 7.73], [2.048, 3.235, 6.588], [8.194, 7.288, 15.358], [10.395, 0.1, 8.125], [6.894, 7.131, 9.471], [1.39, 3.783, 9.115], [3.802, 5.15, 5.956], [4.468, 9.775, 9.915], [3.361, 8.496, 12.069], [8.996, 0.065, 7.263], [3.963, 1.562, 16.75], [6.502, 3.166, 12.061], [0.916, 9.347, 7.864], [8.259, 3.726, 15.636], [6.52, 2.862, 10.467], [5.569, 9.613, 12.506], [6.688, 1.162, 6.376], [0.311, 8.886, 11.705], [2.917, 7.122, 7.472], [6.345, 7.128, 12.063], [0.806, 8.928, 19.662], [1.136, 1.75, 17.604], [2.856, 10.027, 17.8], [6.96, 0.192, 24.579], [5.006, 3.479, 16.752], [6.864, 4.559, 15.768], [8.89, 5.968, 22.939], [9.802, 2.68, 19.567], [1.846, 3.409, 19.829], [10.154, 3.928, 22.198], [4.63, 3.457, 14.86], [7.366, 0.745, 16.508], [10.415, 0.176, 18.564], [4.391, 7.817, 18.302], [10.254, 7.321, 18.902], [6.079, 6.26, 19.683], [0.45, 2.332, 21.241], [5.488, 5.768, 23.449], [9.416, 7.495, 20.808], [5.791, 2.26, 21.627], [10.318, 5.427, 19.599], [3.801, 9.36, 23.407], [7.209, 10.116, 19.766], [10.548, 5.819, 21.658], [7.827, 7.546, 22.233], [4.348, 2.576, 20.267], [3.703, -0.068, 20.375], [6.337, 10.047, 17.866], [6.872, 4.77, 24.423], [4.136, 5.395, 19.786], [0.592, 7.469, 22.703], [5.72, 9.811, 23.389], [2.922, 8.723, 19.453], [6.798, 8.268, 20.5], [7.634, 2.635, 22.49], [6.424, 6.064, 21.675], [9.179, 8.837, 17.936], [3.609, 7.772, 21.027], [2.212, 2.431, 22.324], [2.987, 4.105, 17.178], [2.964, 0.503, 22.152], [6.286, 7.839, 23.559], [7.001, 4.484, 19.643], [7.937, 2.979, 18.862], [6.889, 1.663, 19.919], [6.606, 0.224, 21.772], [4.846, 4.055, 22.426], [3.18, 9.843, 14.894], [3.734, 6.5, 23.951], [3.238, 4.154, 21.162], [3.537, 0.602, 12.069], [6.788, 6.49, 16.421], [8.769, 9.226, 22.85], [10.113, 0.76, 22.294], [7.405, 6.804, 18.233], [9.125, 2.355, 24.528], [-0.009, 6.837, 16.939], [2.061, 5.594, 21.917], [4.681, 1.246, 22.976], [1.968, 0.616, 16.074], [7.974, 2.212, 15.121], [8.402, 0.884, 23.41], [0.472, 9.939, 16.637], [10.392, 9.289, 21.647], [8.527, 4.011, 23.624], [1.267, 0.801, 20.121], [9.124, 10.208, 20.163], [5.279, 5.393, 17.48], [2.684, 7.627, 22.707], [1.679, 9.558, 22.455], [3.395, 6.022, 17.917], [9.542, 8.574, 15.963], [4.65, 9.38, 16.651], [8.99, 3.769, 17.104], [7.304, 0.102, 13.399], [0.834, 4.853, 15.635], [5.893, 0.165, 15.15], [2.245, 2.076, 14.718], [6.076, 1.838, 12.84], [2.594, 4.115, 14.802], [4.853, 7.458, 13.442], [6.547, 2.425, 17.391], [2.632, 6.627, 16.023], [3.022, 1.554, 18.932], [3.084, 3.161, 12.473], [0.566, 3.881, 18.067], [8.453, 10.059, 15.17], [7.979, 3.64, 12.432], [1.629, 8.869, 13.356], [5.379, 7.645, 15.512], [4.335, 1.356, 14.259], [8.706, 1.012, 17.93]]}, "notes_on_the_results": {"known_limit": "Where our DFT code holds a lanthanide's 4f shell in the core, it uses pslibrary's PAW files with an added f projector. That projector was set by agreement with VASP, so a repeat in VASP isn't wholly independent. "}, "run_times": ["melt and quench of 2 cells with the learned potential PET-MAD, 64 runs (164 atoms): 3,390 to 8,119 s each on 4 vCPUs (AMD EPYC).", "r²SCAN relaxation in our DFT code, 128 runs (164 atoms): 139 to 1,400 s each on 16 vCPUs (AMD EPYC, Intel Xeon).", "HSE06 single point in our DFT code, 4 runs (164 atoms): 642 to 1,086 s each on 16 vCPUs (AMD EPYC, Intel Xeon)."]}